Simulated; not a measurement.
{"formula": "Sr2Mg4InSn3", "space_group": "P-4m2", "property": "Mössbauer parameters", "of": {"nucleus": "119Sn"}, "method": {"name": "r²SCAN", "program": "dft", "known_error": "In our tests its isomer shifts missed 27 measured ones by 0.12 mm/s on average, and its splittings were typically a quarter off, and too large for tin(II)."}, "notes": ["The parameters are for atoms at rest. Velocities are for the γ ray of 23.87 keV. The splitting has the sign of eQVzz, for the excited level's tabulated quadrupole moment Q of −132 mb (Stone, IAEA, INDC(NDS)-0833, 2021). A site's number counts its element's sites in the structure's order.", "The isomer shift is against CaSnO₃ or SnO₂, from the density at the nucleus by a straight line that is fitted to the measured shifts of 27 sites. How well it ranks similar crystals hasn't been tested.", "Spin–orbit coupling is left out, which can move the gradients at and beside In and Sn. In our tests it moved some heavy elements' by next to nothing, and Bi's in Bi₂Se₃ by over half."], "values": {"sites": {"Sn1": {"isomer_shift_mm_per_s": 2.13, "quadrupole_splitting_mm_per_s": 1.2, "Vzz_1e21_V_per_m2": -14.5, "asymmetry": 0, "Vzz_axis": "along c"}, "Sn2": {"isomer_shift_mm_per_s": 1.78, "quadrupole_splitting_mm_per_s": -0.05}}, "mean_isomer_shift_mm_per_s": 1.9}, "structure": {"cell": {"a": 4.742, "c": 12.371}, "sites": [["Sr", "2g", 0, 0.5, 0.2481], ["Mg", "1a", 0, 0, 0], ["Mg", "1b", 0.5, 0.5, 0], ["Mg", "2g", 0, 0.5, 0.6385], ["In", "1c", 0.5, 0.5, 0.5], ["Sn", "1d", 0, 0, 0.5], ["Sn", "2g", 0, 0.5, 0.862]], "relaxed_in": "r²SCAN", "starting_structure": "a calculated one from the Alexandria database"}, "ground_state": {"method": "r²SCAN", "program": "dft", "energy_above_hull_meV_per_atom": 23, "magnetic_order": "none"}, "notes_on_the_results": {"notes": ["At Sn2, a coarser mesh of k-points changes the quadrupole splitting by 0.02 mm/s.", "So its gradient, in 10²¹ V/m², isn't given as a value: Vzz = +0.59 along c (towards a neighbouring Mg) and η = 0.41.", "By Löwdin's projections, Sn1's valence shell holds 1.55 s and 3.29 p electrons, of which the p orbital along the axis of Vzz holds 1.32 electrons, and the two across it 0.98 each on average; Sn2's valence shell holds 1.53 s and 4.10 p electrons, of which the p orbital along the axis of Vzz holds 1.38 electrons, and the two across it 1.36 each on average. These counts move charge from anions to cations, so they compare only between sites with like neighbours, and to about 0.03 electron. In our tests such counts followed large changes of a gradient, but not always those of about 10%. In a few test crystals an s electron was worth about +3.6 mm/s of shift, and a p electron −0.4."]}, "run_times": {"this_property": ["r²SCAN single point with electric field gradients, 2 runs (10 atoms): 13 s (726 k-points) and 19 s (1,440 k-points) on 16 vCPUs (AMD EPYC).", "r²SCAN single point (10 atoms, 324 k-points): 32 s on 4 vCPUs (AMD EPYC).", "Together these used 11 vCPU-minutes."]}}